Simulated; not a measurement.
{"property": "adsorption energy", "adsorbate": "NH3", "adsorbate_name": "ammonia", "adsorbate_formula": "H3N", "surface": "bare Rh(111)", "series": ["Adsorption of the hydrides of C, N, O and F on bare Rh(111), changing the element", "Adsorption of the hydrides of group 15 on bare Rh(111), changing the element", "Adsorption of ammonia and the methylamines on bare Rh(111), changing the number of methyl groups", "Adsorption of ammonia and the primary amines, RNH2, on bare Rh(111), changing the group R", "Adsorption of NHx on bare Rh(111), changing the number of H", "Adsorption of NH3 on the close-packed faces of bare metals, changing the metal"], "definition": "The energy of the slab with one adsorbate, less those of the relaxed clean slab and the free adsorbate, so that a negative one means binding. It has no zero-point, thermal or spin–orbit term.", "method": "Plane-wave PAW DFT, with a dipole correction and Gaussian smearing of 0.2 eV, extrapolated to none. r²SCAN+rVV10 relaxed the slabs at a cutoff of 570 eV with a shifted 2×2 mesh, and their energies are single points with a Γ-centred 3×3 mesh. rev-vdW-DF2, vdW-DF2 and RPBE each relaxed the lowest structure and its references again, with no search of its own (so a looser form may be lower in it) and with the slab scaled to its own lattice, at 510 eV (570 for vdW-DF2). The free adsorbate is in a box, at Γ with 0.01 eV of smearing. The DFT code's cutoffs are the middle of a smooth edge, and its single points have its search for lower electronic states. The slab's runs have no spin, though r²SCAN+rVV10 would lower the clean one's free energy at this smearing by 0.10 eV by making it magnetic, which is probably an artefact.", "slab": "The slab was cut from the bulk crystal, with 4 atomic layers. The lowest 2 are held at the bulk's places. Its cell has 64 Rh, and one adsorbate on one side, which is 1.01 per nm².", "search": "The learned potential PET-MAD with D3 and another learned potential proposed poses from 208 starts and 48 further moves. DFT took a few steps in 3 trials, and went on to relax 2. The search was for the whole molecule, and didn't look for its reactions, whose products may lie much lower. Starts were put in contact, so a barrier may lie between the gas and a structure here.", "known_errors": "Against 16 measured energies of NH₃ and small organic molecules on Cu, Ag, Au and Pt, r²SCAN+rVV10 failed our check. It missed them by 0.22 eV on average (31% of their mean), always binding too strongly, and changes between like cases by 0.22 eV (42%). The other methods' errors in the energies were 11% in rev-vdW-DF2, 34% in vdW-DF2 and 55% in RPBE (4 cases). Against the RPA on its own structures, on Cu, Ru, Mo and TiN, r²SCAN+rVV10 bound molecules more strongly by 0.42 eV on average (44%, in 38 cases), and atoms and radicals by 0.45 eV (12%, in 17). rev-vdW-DF2 did so by 21% and 13%. In 70 random cases, two searches that were at least as thorough as this one differed by over 0.05 eV in five (by up to 1.2 eV, or about 50%), and in a sixth only one of them found a minimum with the molecule whole. So a lower structure is missed in a few per cent or more. In 25 cases, 1.3 to 2 times the area moved the energy by 0.02 eV on average (1%), and 0.19 at most. On ten metallic faces two more held layers moved CO's and O's energies by 0.06 eV on average (2%), and by 0.13 at most.", "adsorption_energy_eV": {"r²SCAN+rVV10": -1.26, "rev-vdW-DF2": -1.15, "vdW-DF2": -0.86, "RPBE": -0.62}, "agreement": "The 4 functionals agree on the sign. They span 0.64 eV, or 51% of r²SCAN+rVV10's value.", "log10_of_the_desorption_rate_per_s": {"about": "Only an estimate, which takes the binding energy for the barrier. Its prefactor of 1e15 per second is assumed, and could be off by two or three powers of ten. Each 0.1 eV of error in the energy is about another, and r²SCAN+rVV10 mostly binds too strongly, so the true rate is probably higher, and may lie outside the range. A reaction may come first.", "150 °C": {"r²SCAN+rVV10": 0, "range_over_the_functionals": [0, 8]}, "300 °C": {"r²SCAN+rVV10": 4, "range_over_the_functionals": [4, 10]}}, "in_r²SCAN+rVV10": {"geometry": {"about": "A bond here is a distance within 0.4 Å of the sum of two covalent radii, or 0.3 Å with H.", "binding": "Its N is bonded to 1 Rh of the surface.", "bonds_to_the_surface": {"adsorbate N (which had bonds to 3 H) to surface Rh": {"ang": [2.13], "bond_index_ICOBI": [0.37]}}, "height_of_its_lowest_N_over_the_outermost_Rh_ang": 2.24, "its_most_changed_bonds_free_and_adsorbed_ang": {"N–H": [[1.013, 1.016], [1.013, 1.016], [1.013, 1.016]]}, "angles_free_and_adsorbed_deg": {"at its bonded N": [[106.4, 106.5, 106.5], [109.0, 109.0, 109.0]]}, "largest_move_in_the_slab_but_for_H_ang": {"Rh": 0.11}, "shortest_distance_to_its_periodic_images_ang": 9.06}, "parts_of_the_energy_eV": {"straining_the_slab": 0.06, "straining_the_adsorbate": 0.01, "joining_the_two_in_those_shapes": -1.33}, "rVV10's_term_within_the_whole_eV": -0.19, "bader_charges_e": {"net_on_the_adsorbate's_atoms": 0.18, "at_its_closest_bonds_before_and_after": {"adsorbate N (which had bonds to 3 H)": [-1.05, -1.05], "surface Rh": [-0.06, 0.12]}}, "dipole_of_the_free_adsorbate_debye": 1.5, "work_function_clean_and_covered_eV": [5.23, 4.28], "d_band_centre_of_the_clean_site_from_the_fermi_level_eV": {"Rh": -1.91}, "vibrations": {"about": "Harmonic and unscaled. The slab is fixed. Modes against the surface are rough, and those under 100 cm⁻¹ aren't listed.", "free_per_cm": [3594, 3594, 3467, 1668, 1667, 1039], "adsorbed_per_cm": [3540, 3538, 3412, 1625, 1624, 1171, 617, 616, 368, 110, 110], "change_of_zero_point_energy_on_adsorption_eV": 0.11}, "structure": {"about": "In Å, from the slab's nearest atom, with z along the outward normal.", "cell_ang": [[10.714, 0.0, 0.0], [-5.357, 9.279, 0.0], [0.0, 0.0, 23.0]], "adsorbate": ["N -0.02 0.01 2.13", "H 0.00 -0.94 2.47", "H -0.85 0.48 2.47", "H 0.80 0.50 2.47"], "nearest_atoms_of_the_slab": ["Rh 0.00 0.00 0.00", "Rh -2.70 0.00 -0.12", "Rh 1.34 2.33 -0.12", "Rh -1.35 2.34 -0.12", "Rh -1.35 -2.33 -0.12", "Rh 1.35 -2.33 -0.12", "Rh 2.69 0.00 -0.12", "Rh -4.02 2.32 -0.11", "Rh 4.02 2.32 -0.11", "Rh 0.00 -4.64 -0.11"]}}, "as_the_other_functionals_relaxed_it": {"rev-vdW-DF2": {"lattice_longer_by_percent": 0.6, "bond_from_its_N_to_Rh_ang": 2.14}, "vdW-DF2": {"lattice_longer_by_percent": 4.3, "bond_from_its_N_to_Rh_ang": 2.23}, "RPBE": {"lattice_longer_by_percent": 1.7, "bond_from_its_N_to_Rh_ang": 2.19}}, "orbital_levels_from_the_vacuum_eV": {"about": "An empty level within 1.2 eV of the vacuum is left out.", "r²SCAN+rVV10": {"free_adsorbate": {"highest_filled": -6.49}}}, "runs_below": "They are those on the slab with its adsorbate, and any that ran out of memory. The references' had like inputs, and are left out with their warnings. The first steps were stopped after six on purpose, which the DFT code can call a failure.", "run_times": ["relaxations with a learned potential, and not DFT (68 atoms): 16 s on one shared H100.", "search for poses with the learned potential PET-MAD-S 1.6.0 and D3 (68 atoms): 1,129 s on 16 vCPUs (AMD EPYC).", "r²SCAN+rVV10 first steps from several poses in the DFT code (68 atoms): 403 s on 8 vCPUs (AMD EPYC).", "r²SCAN+rVV10 forces at displaced structures, for vibrations, in the DFT code (68 atoms): 1,441 s on 8 vCPUs (AMD EPYC).", "r²SCAN+rVV10 single point, 2 runs (68 atoms): 420 to 907 s each on 8 vCPUs (AMD EPYC).", "rev-vdW-DF2 relaxation (68 atoms): 106 s on 8 vCPUs (AMD EPYC).", "rev-vdW-DF2 single point (68 atoms): 89 s on 8 vCPUs (AMD EPYC).", "vdW-DF2 relaxation (68 atoms): 179 s on 8 vCPUs (AMD EPYC).", "vdW-DF2 single point (68 atoms): 117 s on 8 vCPUs (AMD EPYC).", "RPBE relaxation (68 atoms): 152 s on 8 vCPUs (AMD EPYC).", "RPBE single point (68 atoms): 108 s on 8 vCPUs (Intel Xeon)."]}